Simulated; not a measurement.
{"formula": "MgHg2Cd2Se5", "space_group": "I-4m2", "property": "lattice thermal conductivity", "of": {"temperature_K": 300}, "method": {"name": "the phonons' Boltzmann equation with three-phonon, four-phonon and isotope scattering, and wave-like tunnelling between branches, on forces from r²SCAN+rVV10", "program": "The DFT code, phono3py 4.13 and FourPhonon 1.3, with our own scripts for the force constants", "known_error": "In our tests near 300 K, some in PBEsol, crystals that were too anharmonic for this method or had imaginary modes came out at 0.3 to 4 times the measured value."}, "notes": ["Mg and Hg are ordered here on sites with like surroundings, over which a real sample may mix them at random. The conductivity is the ordered model's. Scattering by disorder is left out, so the disordered alloy's may be several times lower, above all where it mixes unlike masses.", "Wavevectors q are in the reciprocal axes of the conventional cell.", "The values leave out spin–orbit coupling.", "The remaining notes are on the crystal's structure and ground state.", "Without spin–orbit coupling, a narrow gap in r²SCAN+rVV10 of a compound of Sb, Te, Hg or Tl can be too wide as well as too narrow."], "caution": "Some of these results are doubtful; see the notes after them.", "values": {"conductivity_W_per_m_K": null}, "structure": {"cell": {"a": 4.307, "c": 30.334}, "sites": [["Mg", "2a", 0, 0, 0], ["Hg", "4e", 0, 0, 0.1987], ["Cd", "4e", 0, 0, 0.403], ["Se", "2c", 0, 0.5, 0.25], ["Se", "4f", 0, 0.5, 0.0463], ["Se", "4f", 0, 0.5, 0.6473]], "relaxed_in": "r²SCAN+rVV10", "starting_structure": "a calculated one, made by putting other elements into a structure from the Materials Project or the Crystallography Open Database and relaxing it with the learned potential PET-OMat"}, "ground_state": {"method": "r²SCAN+rVV10", "program": "dft", "energy_above_hull_meV_per_atom": 19, "magnetic_order": "none"}, "notes_on_the_results": {"notes": ["The conductivity isn't settled, since at 300 K the calculated widths of its phonons are on average 10.6% of their frequencies, and we trust this perturbation theory only up to 8%. Without four-phonon scattering, whose calculated rates are unsure once they are so high, the mean width would be 4.0%. The fitted force constants give no imaginary phonon.", "The solution itself came to 0.55 W/(m K), as a mean over directions. That and the figures below may be far off, and count as no values. In our tests, crystals that were too anharmonic mostly came out at 0.4 to 0.9 times their measured conductivities, but CuI at 4 times. The force constants were fitted to the forces in 128 randomly displaced supercells, with Born charges found by perturbation theory with r²SCAN.", "By direction, the solution came to 0.70 W/(m K) in the plane of a and b, and 0.26 along c.", "The heat capacity is 1.41 MJ/(m³ K). In displacements as large as classical thermal motion's, the cubic forces are 26% of the harmonic ones. The strongest bonds set that figure, which says little of a loosely held atom. Over all the modes, most of which carry little heat, the phonons' widths are on average 10.6% of their frequencies, and would be 4.0% without four-phonon scattering. Four-phonon collisions make 34% of the scattering of those that carry the heat.", "Half of the heat is carried by phonons below 64 cm⁻¹, and nine tenths below 122, in a spectrum that reaches 313 and whose widest gap runs from 195 to 259. Half is carried by free paths of over 3.7 nm, in modes that hold 5.5% of the heat capacity. Half is carried by phonons that are faster than 1.2 km/s, and half by those that live longer than 3.1 ps. These medians follow whichever modes still carry the heat, so more scattering can raise them. Those figures are of the mean over directions. In the worst one, half of the heat is carried by modes that hold 0.30% of the heat capacity, and the carriers' velocities have a median component that way of 1.3 km/s, and their lifetimes a median of 3.0 ps. In the best, those are 3.3%, 1.0 km/s and 3.1 ps.", "By frequency, in steps of 20 cm⁻¹ from zero, the shares of the heat are 8, 15, 23, 28, 11, 6, 3 and 3%, with 4% above 160. By branch, counted from the lowest at each wavevector, the first 6 carry 3, 3, 2, 2, 3 and 7%, and the other 24 together 81%.", "These are the 8 modes with the largest shares of the heat on this mesh of 1,014 wavevectors, each with its number of equivalent wavevectors, its frequency, speed and lifetime, and their joint share: branch 9 at q = (2/13, 0, 2/3), ×8, 51 cm⁻¹, 2.7 km/s, 5.3 ps, 1.3%; branch 1 at q = (0, 0, 1/3), ×2, 7 cm⁻¹, 1.7 km/s, 48 ps, 1.0%; branch 2 at q = (0, 0, 1/3), ×2, 7 cm⁻¹, 1.7 km/s, 48 ps, 1.0%; branch 10 at q = (6/13, 2/13, 2/3), ×16, 74 cm⁻¹, 1.9 km/s, 4.8 ps, 1.0%; branch 10 at q = (6/13, 2/13, 1/3), ×16, 74 cm⁻¹, 1.8 km/s, 4.8 ps, 0.9%; branch 9 at q = (2/13, 0, 1/3), ×8, 46 cm⁻¹, 2.9 km/s, 3.2 ps, 0.9%; branch 9 at q = (2/13, 1/13, 1/3), ×16, 47 cm⁻¹, 2.7 km/s, 1.8 ps, 0.8%; branch 10 at q = (1/13, 0, 2/3), ×8, 51 cm⁻¹, 2.3 km/s, 5.1 ps, 0.8%. The modes nearest Γ also stand for the longer waves that the mesh misses, so their shares, and those of the lowest frequencies, depend on the mesh. The four-phonon rates are sampled at random, so the lifetime and share of a mode that is scattered mostly that way can be far off.", "It would be 105% higher without four-phonon scattering, 2% higher with one isotope of each element, and the same by relaxation times, which treat every collision as resisting the flow. The rise without four-phonon scattering is more than those collisions' share suggests, partly since it rests on modes with little other scattering, which are sampled coarsely. Tunnelling between modes gives 23% of it, or 0.13 W/(m K), which is left out of the shares of the heat above. In grains of 100 nm, whose walls scatter every phonon, it is 0.53 W/(m K), or 96% as much. Of the heat in those grains, tunnelling aside, half is carried below 65 cm⁻¹ and nine tenths below 122, and the lowest three branches carry 7%. With the bulk crystal's tunnelling, the conductivity within such a grain is 0.68 W/(m K) along a, 0.68 along b and 0.24 along c. Tunnelling isn't calculated again for the mean values without four-phonon scattering, with one isotope of each element and in grains, but is held at 0.13 W/(m K).", "By the fitted force constants, the lowest optical mode at Γ is 12 cm⁻¹, moving the atoms mostly perpendicular to c, with 83% of its kinetic energy on Hg and 15% on Se; and the lowest mode of the waves that double the cell, at q = (1/2, 1/2, 0), is 10 cm⁻¹, moving the atoms mostly along c, with 86% of its kinetic energy on Hg and 14% on Se. Under 40 cm⁻¹ the fit can be off by tens of cm⁻¹, and can hide a weak instability.", "At 300 K its phonons are strongly damped. Heat then also shifts their frequencies, which is left out, and can change the value by a third or more.", "Its harmonic spectrum, by frozen waves, leaves it unsettled whether any mode is imaginary."]}, "run_times": {"this_property": ["Drawing of randomly displaced supercells: 2 s on 4 vCPUs (AMD EPYC).", "r²SCAN+rVV10 single point, 132 runs: from 8 s (40 atoms, 4 k-points) to 46 s (50 atoms, 18 k-points) on 16 vCPUs (AMD EPYC), summing to 40 min.", "r²SCAN DFPT permittivity and Born charges with their ground state (10 atoms, 144 k-points, further k-points of its own for the field's response): 67 s on 16 vCPUs (AMD EPYC).", "phono3py and FourPhonon, phonon Boltzmann transport with three-phonon scattering and randomly sampled four-phonon processes, after a fit of force constants to given forces (10 atoms, 1,014 three-phonon q-points): 3.6 min on 16 vCPUs (AMD EPYC).", "Together these used 12 vCPU-hours."]}}